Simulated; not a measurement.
{"formula": "RbK2AlP2", "space_group": "Ibam", "property": "effective masses", "method": {"name": "r²SCAN+rVV10 without spin–orbit coupling or phonons, as the bare bands' conductivity masses, averaged over each edge's carriers at 300 K", "program": "The DFT code and BoltzTraP2 26.3.1", "known_error": "In our tests against HSE06 with spin–orbit coupling, r²SCAN's mean masses were 8% off for the electrons of 12 semiconductors and 13% off for the holes of nine, which were mostly too light."}, "notes": ["A carrier's mass is the harmonic mean over directions.", "The distance to the next band is the least at one k-point, among the states within 0.1 eV of the edge."], "caution": "The crystal's structure or ground state is in some doubt; see the notes after the results.", "structure": {"cell": {"a": 8.025, "b": 13.774, "c": 6.449}, "sites": [["Rb", "4a", 0, 0, 0.25], ["K", "8j", 0.193, 0.3162, 0], ["Al", "4b", 0.5, 0, 0.25], ["P", "8j", 0.1679, 0.5904, 0]], "relaxed_in": "r²SCAN+rVV10", "starting_structure": "a calculated one, made by putting other elements into a structure from the Materials Project or the Crystallography Open Database and relaxing it with the learned potential PET-OMat"}, "values": {"electron_mass_mₑ": 0.27, "electron_masses_by_direction_mₑ": {"along a": 0.22, "along b": 0.3, "along c": 0.31}, "electron_density_of_states_mass_mₑ": 0.26, "effective_density_of_conduction_states_at_300_K_per_cm3": 3.3e+18, "conduction_bottom_at": "Γ", "distance_to_the_next_conduction_band_eV": 1.02, "hole_mass_mₑ": 1.0, "hole_masses_by_direction_mₑ": {"along c": 0.71, "along a": 0.72, "along b": 6.3}, "hole_density_of_states_mass_mₑ": 1.3, "effective_density_of_valence_states_at_300_K_per_cm3": 3.8e+19, "valence_top_at": "Γ", "distance_to_the_next_valence_band_eV": 0.36}, "ground_state": {"method": "r²SCAN+rVV10", "program": "dft", "energy_above_hull_meV_per_atom": 23, "magnetic_order": "none"}, "notes_on_the_results": {"notes": ["The remaining notes are on the crystal's structure and ground state.", "At its size, the gap in r²SCAN+rVV10 is typically 20 to 40% too narrow, by our tests, and can be under half the real one."]}, "run_times": {"this_property": ["r²SCAN+rVV10 single point with band energies, 6 runs (12 atoms, 72 k-points): from 6 s (bands at 169 k-points) to 27 s (bands at 320 k-points) on 16 vCPUs, summing to 74 s.", "BoltzTraP2, band interpolation and Boltzmann transport (12 atoms, 4 bands, 458 irreducible k-points): 12 s on 4 vCPUs (AMD EPYC).", "Together these used 21 vCPU-minutes."]}}